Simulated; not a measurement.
{"formula": "ScF3", "space_group": "Pm-3m", "property": "the elastic constants, and the bulk, shear and Young's moduli", "method": {"name": "small strains, starting from the crystal as relaxed in optB88-vdW", "program": "VASP 6.6.1", "run_in": "optB88-vdW", "as_run": ["VASP strained the relaxed crystal, in optB88-vdW."], "in_general": "The cell is strained slightly along each independent direction, its atoms are relaxed, and the elastic constants are read from the stresses, in the ground state's own method and magnetic order. The moduli are Hill's means for a dense polycrystal at 0 K. They say how a perfect crystal gives at first, and nothing of when it yields or breaks. Our DFT code, VASP or ABINIT gives the forces and stresses, and our own scripts fit the constants to them. Outside our DFT code they also relax the atoms, and they correct VASP's stress for its cutoff."}, "notes": ["VASP strained the relaxed crystal, in optB88-vdW."], "caution": "Some of these results are doubtful; see the notes after them.", "values": {"bulk_modulus_in_GPa": 94, "shear_modulus_in_GPa": 42, "Young's_modulus_in_GPa": 110}, "structure": {"cell": {"a": 4.042}, "sites": [["Sc", "1a", 0, 0, 0], ["F", "3d", 0.5, 0, 0]], "relaxed_in": "optB88-vdW", "starting_structure": "a measured one from the Crystallography Open Database"}, "notes_on_the_results": {"notes": ["Elastic constants in GPa (atoms relaxed under strains of about 1%): C₁₁ = 246, C₁₂ = 18.2, C₄₄ = 18.4.", "A polycrystal, by Hill's mean: bulk modulus 94.2 GPa, shear modulus 42.2 GPa, Young's modulus 110 GPa, Poisson's ratio 0.31. The crystal is so anisotropic that the mean is only a rough guide, since Reuss's and Voigt's bounds put the shear modulus between 27.7 and 56.6 GPa."]}, "run_times": {"this_calculation": ["The learned potential PET-OMat, finite-difference Hessian to precondition DFT's relaxation, 2 runs (4 atoms): 1 s each on 4 vCPUs (Intel Xeon).", "VASP, optB88-vdW relaxation in a fixed cell for the elastic constants, 2 runs (4 atoms, 256 k-points, 1 step): 27 s to 2.2 min each on 16 vCPUs (AMD EPYC).", "Together these used 43 vCPU-minutes."]}}